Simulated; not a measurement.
{"formula": "Cd4Te3S", "space_group": "Pmn2_1", "property": "point defect", "of": {"defect": "In on Cd's site", "site": ["Cd", "2a", 0, 0.8262, 0.4629]}, "method": {"name": "r²SCAN+rVV10 supercell at one k-point, searched from several starting structures in PBEsol, corrected for its size, and set against HSE06's band edges", "program": "VASP 6.6.1, with our DFT code for the band edges and the permittivity, and pydefect 0.10.1 for the correction"}, "notes": ["Charges from +1 to −1 were calculated, in a supercell of 48 atoms whose images lie 10.7 Å apart. There, at one mean-value k-point, away from Γ, VASP relaxed 14 defect structures with PBEsol, and then, with r²SCAN+rVV10, the best at each charge that the defect held. A relaxation stops, often at its first step in the second functional, once it is predicted to gain under 4 meV more in the first or 8 meV in the second, and that gain is counted. One that runs out of steps may have up to 50 meV left. The size correction (after Kumagai and Oba) uses a static permittivity of 9.9 to 10.5 by axis. Of three sites it is on the one that is lowest at a charge of +1, by 0.02 and 0.05 eV in PBEsol. Its other charges were started only there, and on another site its levels may differ.", "Only the nearest neighbours are listed, so longer bonds may be left out.", "The remaining notes are on the crystal's structure and ground state.", "The gap in r²SCAN+rVV10 is typically 20 to 30% too narrow, by our tests.", "With spin–orbit coupling a gap in r²SCAN+rVV10 is usually too narrow, so it needn't be nearer the real one than the gap without."], "caution": "The crystal's structure or ground state is in some doubt; see the notes after the results.", "structure": {"cell": {"a": 8.967, "b": 7.758, "c": 7.35}, "sites": [["Cd", "2a", 0, 0.1373, 0], ["Cd", "2a", 0, 0.8262, 0.4629], ["Cd", "4b", 0.2339, 0.6756, 0.0019], ["Te", "2a", 0, 0.1593, 0.6167], ["Te", "4b", 0.248, 0.3298, 0.1184], ["S", "2a", 0, 0.8284, 0.1166]], "relaxed_in": "r²SCAN+rVV10", "starting_structure": "a calculated one from the Alexandria database"}, "values": {"host_band_gap_eV": 1.64, "stable_charges": [1, 0], "transition_levels": [{"charges": "+1/0", "above_valence_band_eV": 1.62, "below_conduction_band_eV": 0.02, "kind": "shallow donor"}], "formation_energy_with_fermi_level_at_valence_band_top_eV": {"+1": -0.93, "0": 0.69, "-1": 2.53}, "formation_energy_with_fermi_level_in_mid_gap_eV": -0.11, "growth_for_these_energies": {"favours_the_defect": "most", "chemical_potentials_from_elements_at_0_K_eV": {"In": -0.01, "Cd": -0.16}, "in_equilibrium_with": ["the phases into which the crystal would decompose, in its place", "solid CdTe from the Materials Project", "solid InTe (structure by analogy)"]}}, "ground_state": {"method": "r²SCAN+rVV10", "program": "our DFT code", "energy_above_hull_meV_per_atom": 14, "magnetic_order": "none"}, "notes_on_the_results": {"notes": ["Aligned by the mean electrostatic potential, HSE06's valence-band top lies 0.24 eV below r²SCAN+rVV10's, and its conduction-band bottom 0.19 eV above r²SCAN+rVV10's, whose gap is 1.21 eV with the supercell's settings. These values leave out spin–orbit coupling, which narrows the ground state's gap by 0.19 eV. Unless it is said below, a deep level stays put while those edges move, so its depth changes by that edge's shift.", "The level (+1/0) is shallow: no deeper state of its electron was found by a search that began in PBEsol, and a hydrogen-like model with a calculated band mass of 0.12 free-electron masses binds it by roughly 0.016 eV. No negative state was found to be stable in the gap (though the crossing (+1/−1) lies only 0.09 eV inside the conduction band).", "At a charge of +1, it has 1 S at 2.51 Å and 3 Te at 2.77 Å, where Cd had 1 S at 2.54 Å and 3 Te at 2.81 Å.", "At a charge of −1 it or the atoms near it can rearrange, but the best such structure that was found misses being stable by 0.20 eV where it comes nearest: it has 1 S at 2.75 Å and 4 Te at 3.04 to 3.55 Å, where Cd had 1 S at 2.54 Å and 3 Te at 2.81 Å (of which 1 Te is now 4.40 Å away), and lies 2.0 Å off the site.", "These energies put the crystal 14 meV per atom above its competing phases of other formulas, which is within the functional's error, so it is taken as level with them, which narrows the chemical potentials' range or fixes them.", "With the Fermi level less than 0.93 eV above the valence-band top its energy is below zero, so it would form until it had pushed the Fermi level back.", "The remaining notes are on the crystal's structure and ground state.", "The ground state's band edges weren't searched for again with spin–orbit coupling, so its gap with that may be too wide."], "on_the_method": {"known_error": "Twenty donors' levels were 0.15 eV from measured ones on average, but the seven deeper than 0.1 eV were 0.4 off and the worst 1.4; formation energies were 0.5 eV off for Schottky and Frenkel pairs, nearly all in halides, and a like calculation of neutral oxygen vacancies was 0.8 eV off."}}, "run_times": {"this_property": ["Our DFT code, r²SCAN single point, 2 runs (16 atoms): 22 s (3×3×3 k-mesh) and 55 s (96 k-points) on 4 vCPUs (AMD EPYC).", "Our DFT code, r²SCAN single point with band energies (16 atoms, 3×3×3 k-mesh, bands at 57 k-points): 32 s on 16 vCPUs (AMD EPYC).", "Our DFT code, r²SCAN single point with band energies (16 atoms, 3×3×3 k-mesh, bands at 4 k-points): 27 s on 4 vCPUs (AMD EPYC).", "Our DFT code, HSE06 single point (16 atoms, 36 k-points): 2.6 min on 32 vCPUs (AMD EPYC).", "Our DFT code, r²SCAN single point with band energies (16 atoms, 54 k-points, bands at 4 k-points): 31 s on 4 vCPUs (AMD EPYC).", "Our DFT code, r²SCAN DFPT Γ-point phonons, permittivity and Born charges with their ground state (16 atoms, 54 k-points, 250-point k-mesh for the density and further k-points of its own for the field's response): 7.2 min on 16 vCPUs (AMD EPYC).", "pydefect, finite-size charge corrections, 19 runs: 2 to 3 s each on 4 vCPUs (Intel Xeon), summing to 40 s.", "Its runs, timed or not, include those on the perfect crystal, and any on an element, but not those behind its hull of competing phases."]}}